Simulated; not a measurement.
{"material": "amorphous Al₉₅Sr₅ oxide", "family": "amorphous high-κ oxides", "design": {"base": "Al", "second": "Sr", "second_percent": 5, "third": null, "third_percent": 0, "fourth": null, "fourth_percent": 0, "nitrogen": 0}, "nominal_atomic_percent": {"Al": 38.38, "O": 59.6, "Sr": 2.02}, "method": "The learned potential PET-MAD-S 1.6 cooled 6 melts of about 99 atoms (starting temperature 3000 to 3600 K) at 67 to 79 K/ps, with its pressure corrected to DFT's, to 45% of their starting temperature, and then to 300 K in a few ps. r²SCAN+rVV10 then relaxed each glass's atoms and volume at 0 K. Springs kept the hot anions from pairing. So fast a quench leaves more disorder than a real glass has, and the composition may really crystallise or unmix. VASP then calculated the cells in r²SCAN+rVV10 at one k-point, without spin. A learned potential proposes how the ions follow a strain or a field, and directions in which it slides are pinned. That can leave one cell's modulus a fifth too high. The moduli are Voigt's averages, an upper bound. Neighbours are counted within 1.32 times the cation's usual distance to its three nearest anions, and their means are over the cations. The mean bond length averages each kind of bond's median. The formation energy is from the elements' crystals and molecules, with no correction. The electrons' responses are plain r²SCAN's. The spectrum is of independent electrons on a finer mesh, with the empty bands raised by HSE06's shift. Tauc's line is fitted where α is 30,000 to 200,000 per cm, and no gap is given where it ends well below the cells' lowest transitions. The index is at 633 nm, from ε∞ in a finite field, with that spectrum's dispersion.", "check_against_measurements": {"summary": "Against measurements on dense films and bulk glasses of oxides and oxynitrides, this method's mean error, and its root-mean-square error in a change, were: density 1% low and 5% (45 cases); Young's modulus 18% low and 21% (29 cases); index 1% high and 3% (34 cases); dielectric constant κ 3% low and 37% (76 cases); Tauc gap 13% low and 23% (31 cases, and 1 with no value). Over amorphous materials of all sorts, they were 1% high and 2% for 50 bond lengths, and 1% high and 13% for 53 coordination numbers. No formation energy or thermal conductivity was compared.", "properties": {"density": {"bar": "met", "least_change_taken_as_resolved": "12%"}, "Young's modulus": {"bar": "missed, with an error in a change of 21% (23% among films), against a bar of 11% and 64% for predicting no change", "least_change_taken_as_resolved": "26%"}, "refractive index": {"bar": "missed, with an error in a change of 4.1% among films, against a bar of 3.5% and 19% for predicting no change", "least_change_taken_as_resolved": "7%"}, "dielectric constant κ": {"bar": "missed, with an error in a change of 37% (45% among films), against a bar of 15% and 90% for predicting no change", "least_change_taken_as_resolved": "57%"}, "Tauc gap": {"bar": "missed, with an error in a change of 23%, against a bar of 9% and 39% for predicting no change", "least_change_taken_as_resolved": "26%"}, "mean bond length": {"bar": "missed, with an error in a change of 2.7% among films, against a bar of 2% and 22% for predicting no change", "least_change_taken_as_resolved": "4%"}, "mean coordination number": {"bar": "missed, with an error in a change of 13% (15% among films), against a bar of 10% and 69% for predicting no change", "least_change_taken_as_resolved": "17%"}}}, "density_g_per_cm3": {"mean": 3.324, "standard_error": 0.029, "cells": 6}, "youngs_modulus_gpa": {"mean": 162.265, "standard_error": 4.527, "cells": 6}, "refractive_index": {"mean": 1.683, "standard_error": 0.006, "cells": 4}, "static_dielectric_constant": {"mean": 9.309, "standard_error": 0.277, "cells": 4}, "tauc_gap_ev": {"mean": 5.456, "standard_error": 0.078, "cells": 4}, "mean_coordination": {"mean": 4.812, "standard_error": 0.036, "cells": 6}, "mean_bond_length_angstrom": {"mean": 1.88, "standard_error": 0.005, "cells": 6}, "formation_energy_ev_per_atom": {"mean": -3.236, "standard_error": 0.005, "cells": 6}, "neighbours": {"Al": {"O": {"number": 4.649, "median_distance_angstrom": 1.811}}, "O": {"Al": {"number": 2.994, "median_distance_angstrom": 1.811}, "Sr": {"number": 0.268, "median_distance_angstrom": 2.654}}, "Sr": {"O": {"number": 7.917, "median_distance_angstrom": 2.654}}}, "spectrum": {"note": "Near and below the gap it includes the defect states that so fast a quench leaves.", "photon_energy_ev": [4.5, 5.0, 5.5, 6.0, 6.5, 7.0, 7.5, 8.0, 8.5], "epsilon_2": [0.0, 0.003, 0.017, 0.075, 0.204, 0.354, 0.557, 0.771, 0.973]}, "notes_on_the_results": {"remarks": ["HSE06's highest filled and lowest empty levels at Γ, which may be a defect's, lie 5.37, 4.87, 5.55, 5.11 eV apart in the cells. It puts the six levels on each side of the gap 1.14 eV further apart, on average, than r²SCAN does.", "Tauc's line is fitted to the cells' mean r²SCAN spectrum of independent electrons, raised by that much, where α is 30,000 to 200,000 cm⁻¹. α first reaches 10,000 cm⁻¹ at 5.90 eV and 100,000 cm⁻¹ at 7.40 eV.", "The cells' own indices are 1.684, 1.699, 1.672, 1.678, and those cells' mean density is 3.293 g/cm³."]}, "run_times": ["melt and quench on the learned potential PET-MAD-S 1.6 (with VASP's single points, to correct its pressure), 6 runs (99 atoms): 6,244 to 6,448 s each on 4 vCPUs (AMD EPYC).", "r²SCAN+rVV10 relaxation in VASP, 6 runs (99 atoms): 257 to 496 s each on 16 vCPUs (AMD EPYC).", "r²SCAN response to a field in VASP, 4 runs (99 atoms): 423 to 907 s each on 16 vCPUs (AMD EPYC, Intel Xeon).", "r²SCAN+rVV10 force constants in VASP, 4 runs (99 atoms): 330 to 560 s each on 16 vCPUs (AMD EPYC).", "r²SCAN+rVV10 elastic constants in VASP, 6 runs (99 atoms): 616 to 880 s each on 16 vCPUs (AMD EPYC).", "HSE06 levels in VASP, 4 runs (99 atoms): 70 to 197 s each on 16 vCPUs (AMD EPYC).", "r²SCAN optical spectrum in VASP, 4 runs (99 atoms): 273 to 503 s each on 16 vCPUs (AMD EPYC, Intel Xeon)."]}